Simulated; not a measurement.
{"formula": "Pb5(PO4)3Cl", "space_group": "P6_3/m", "property": "the electronic and static permittivities, Born charges and optical vibrations at Γ", "method": {"name": "the dielectric response, starting from the crystal as relaxed in PBEsol", "program": "our DFT code", "run_in": "PBEsol", "as_run": ["Our DFT code calculated the response to a field and the vibrations at Γ by perturbation theory in PBEsol, for the relaxed crystal."], "by_quantity": ["birefringence: PBEsol, of the electrons alone, at long wavelengths; in size", "refractive index: PBEsol, of the electrons alone, at long wavelengths"], "in_general": "Perturbation theory gives the electronic permittivity and, except in most magnets, the Born charges. Where it can't take the ground state's functional, another stands in. Harmonic vibrations give the ions' part. Against measurements, r²SCAN's electronic permittivity was typically 5% off (HSE06's 2%), at worst 31% high or 66% low, and the top frequency 3%. Across 120 crystals, r²SCAN's static permittivity was typically 4% off below 20, and 21% above. Our DFT code gives the electrons' response and force constants. A repeat uses VASP. Our own scripts take slopes where runs give only forces or Berry phases, impose symmetry and sum rules, find the modes, and apply Gonze and Lee's formulas."}, "notes": ["Our DFT code calculated the response to a field and the vibrations at Γ by perturbation theory in PBEsol, for the relaxed crystal."], "caution": "Some of these results are doubtful; see the notes after them.", "values": {"electronic_permittivity": 4.49, "static_permittivity": null, "refractive_index": 2.12, "birefringence": 0.002, "lowest_optical_vibration_at_Γ_in_cm⁻¹": 19, "highest_vibration_at_Γ_without_the_longitudinal_shift_in_cm⁻¹": 1055, "highest_vibration_at_Γ_with_the_longitudinal_shift_in_cm⁻¹": 1055}, "structure": {"cell": {"a": 9.99, "c": 7.276}, "sites": [["Pb", "4f", "1/3", "2/3", 0.0041], ["Pb", "6h", 0.2544, 0.0091, 0.25], ["P", "6h", 0.4092, 0.3764, 0.25], ["O", "6h", 0.1442, 0.6598, 0.25], ["O", "6h", 0.5269, 0.1177, 0.25], ["O", "12i", 0.0905, 0.3602, 0.5781], ["Cl", "2b", 0, 0, 0]], "relaxed_in": "PBEsol", "starting_structure": "a measured one from the Crystallography Open Database"}, "notes_on_the_results": {"notes": ["Electronic permittivity ε∞, with the ions held: 4.49 in the plane of a and b and 4.50 along c, with a mean of 4.49. Well below the gap and above the vibrations, the mean gives a refractive index of 2.120, and the birefringence is 0.002, with the higher index for a field along c.", "Born charges in e, as means over directions, with their range over an element's sites: Pb +3.50, P +3.69, O −2.35 to −2.17, Cl −1.84.", "The static permittivity is too unsure to count as a result. A polar vibration, at 19 cm⁻¹, is too near zero to tell whether the crystal would distort, since for such a vibration a real frequency under 20 cm⁻¹ can't be told from an imaginary one. As calculated, the static permittivity would be 24.9 in the plane of a and b and 204 along c, with a mean of 84.4. The polar vibrations' mean frequency, weighted by what each adds and taken over inverse squares, is only roughly 23 cm⁻¹.", "Optical vibrations at Γ, without the longitudinal shift, run from 19 to 1055 cm⁻¹, and number 123. The lowest one's kinetic energy is 69% Pb and 23% O, and the highest one's 56% O and 44% P. With the field that a long polar wave brings, the polar vibrations reach 1051 cm⁻¹ at most, so the highest frequency is still the 1055 of one that isn't polar."], "on_the_method": {"caveats": ["The static permittivity is too unsure to count as a result. A polar vibration, at 19 cm⁻¹, is too near zero to tell whether the crystal would distort, since for such a vibration a real frequency under 20 cm⁻¹ can't be told from an imaginary one."]}}, "run_times": {"this_calculation": ["Our DFT code, PBEsol DFPT Γ-point phonons, permittivity and Born charges with their ground state (42 atoms, 36 k-points, further k-points of its own for the field's response): 3.2 min on 16 vCPUs (Intel Xeon)."]}}